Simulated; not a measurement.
{"formula": "In6MoO12", "space_group": "R-3", "property": "electronic permittivity and Born charges", "method": {"name": "HSE06 perturbation theory, with the ions held, on the structure from r²SCAN", "program": "dft", "known_error": "In our tests of HSE06 on 19 crystals without moments, the electronic permittivity was typically 2% from the measured one, and at worst 35% too low."}, "notes": ["Those differ slightly, which adds to the error of any difference between the runs, and can by itself fail a check.", "The indices and the reflectance, at normal incidence, hold well below the gap and above the vibrations, and the polarisability is by Clausius and Mossotti's relation. A single permittivity is a mean over directions, and the single index and the reflectance follow from the mean electronic permittivity. The principal indices are listed lowest first, and the birefringence is their spread.", "Tensors have x along a and y in the plane of a and b, and a Born tensor is that of the atom at its site's listed position, with a row for each direction of the field. An element's sites are numbered in the structure's order.", "The structure's stability wasn't tested in HSE06.", "The remaining notes are on the crystal's structure and ground state.", "The gap in r²SCAN is typically 20 to 30% too narrow, by our tests."], "caution": "Some of these results are doubtful; see the notes after them.", "values": {"electronic_permittivity": 4.78, "refractive_index": 2.19, "principal_refractive_indices": [2.138, 2.209, 2.209], "birefringence": 0.071, "reflectance_below_the_gap": 0.139, "electronic_polarisability_Å3_per_formula_unit": 31.1, "electronic_permittivity_tensor": [[4.88, 0, 0], [0, 4.88, 0], [0, 0, 4.57]], "born_charges_e": [{"site": "In", "mean": 3.63, "tensor": [[3.4, 0.35, 0.02], [0.24, 3.84, -0.58], [-0.17, 0.03, 3.63]]}, {"site": "Mo", "mean": 8.64, "tensor": [[9.17, -0.24, 0], [0.24, 9.17, 0], [0, 0, 7.58]]}, {"site": "O1", "mean": -2.8, "tensor": [[-2.16, 1.1, -0.53], [1.0, -3.48, 1.23], [-0.64, 1.4, -2.77]]}, {"site": "O2", "mean": -2.26, "tensor": [[-2.4, -0.24, -0.16], [-0.1, -2.26, -0.05], [0.05, -0.16, -2.13]]}]}, "structure": {"cell": {"a": 9.508, "c": 8.951}, "sites": [["In", "18f", 0.0336, 0.2497, 0.6445], ["Mo", "3a", 0, 0, 0], ["O", "18f", 0.0172, 0.1768, 0.8814], ["O", "18f", 0.0195, 0.2187, 0.3946]], "relaxed_in": "r²SCAN", "starting_structure": "a calculated one from the Alexandria database"}, "ground_state": {"method": "r²SCAN", "program": "dft", "energy_above_hull_meV_per_atom": 32, "magnetic_order": "none"}, "notes_on_the_results": {"notes": ["The field's k-mesh was a little too coarse. So HSE06's response is corrected by two thirds of the change that r²SCAN shows from that mesh to a converged one, since HSE06's electronic permittivity changed by about that share in our tests. Uncorrected, the mean electronic permittivity is 4.74."]}, "run_times": {"this_property": ["HSE06 single point (19 atoms, 3×3×3 k-mesh): 14 s on 16 vCPUs (AMD EPYC).", "HSE06 DFPT permittivity and Born charges with their ground state (19 atoms, 3×3×3 k-mesh): 8.1 min on 16 vCPUs (AMD EPYC).", "r²SCAN DFPT permittivity and Born charges with their ground state (19 atoms, 3×3×3 k-mesh): 35 s on 16 vCPUs (AMD EPYC).", "r²SCAN DFPT permittivity and Born charges with their ground state (19 atoms, 81 k-points, further k-points of its own for the field's response): 20 s on 16 vCPUs (AMD EPYC).", "Together these used 2.5 vCPU-hours."]}}